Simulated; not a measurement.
{"formula": "AgNbTe2", "space_group": "Cm", "property": "Bader charges", "method": {"name": "r²SCAN+rVV10, with Bader's analysis of the density", "program": "our DFT code", "known_error": "In our tests on over 100 crystals, our DFT code's and VASP's mean charges of an element differed by 0.01 e in the median, and by about 0.3 e at most, in perchlorates, where our DFT code's match a calculation with all the electrons."}, "notes": ["Sites are numbered by element in the order of the structure's list, and are given only where an element's atoms differ by 0.05 e or more.", "A Bader charge is not an oxidation state: in a salt it's usually smaller, and in an alloy it also counts how the atoms share the space.", "Our own script averages the atoms' charges, and gives any maximum of the density on a bond between two like atoms of a non-metal or metalloid to those atoms.", "Electrons between the atoms, as in an electride, count as an atom's unless the density has a maximum there.", "The values leave out spin–orbit coupling.", "The remaining notes are on the crystal's structure and ground state.", "r²SCAN+rVV10 puts Cu's and Ag's filled d levels too high, so such a compound's gap is typically 0.6 to 1.1 eV too narrow, and can close."], "structure": {"cell": {"a": 16.88, "b": 3.675, "c": 6.677, "beta": 108.75}, "sites": [["Ag", "2a", 0, 0, 0], ["Ag", "2a", 0.0146, 0, 0.5909], ["Nb", "2a", 0.2376, 0, 0.6185], ["Nb", "2a", 0.7506, 0, 0.2671], ["Te", "2a", 0.1571, 0, 0.9513], ["Te", "2a", 0.3732, 0, 0.4751], ["Te", "2a", 0.6115, 0, 0.3986], ["Te", "2a", 0.8343, 0, 0.9412]], "relaxed_in": "r²SCAN+rVV10", "starting_structure": "a calculated one from the Alexandria database"}, "values": {"mean_charges_e": {"Ag": 0.2, "Nb": 1.02, "Te": -0.61}, "charges_of_unlike_sites_e": {"Ag1": 0.15, "Ag2": 0.25, "Te1": -0.56, "Te2": -0.63, "Te3": -0.68, "Te4": -0.56}, "mean_basin_volumes_Å3": {"Ag": 21.9, "Nb": 16.0, "Te": 30.0}}, "ground_state": {"method": "r²SCAN+rVV10", "program": "our DFT code", "energy_above_hull_meV_per_atom": 93, "magnetic_order": "none"}, "run_times": {"this_property": ["Our DFT code, r²SCAN+rVV10 single point with Bader charges (8 atoms, 480 k-points): 24 s on 16 vCPUs (Intel Xeon)."]}}